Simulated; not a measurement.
{"formula": "BiCuO2", "space_group": "C2/m", "property": "band gap", "method": {"name": "HSE06, without phonons or spin–orbit coupling, but for the values that name the coupling", "program": "dft", "known_error": "In our tests on 56 compounds of Tl, Pb or Bi, HSE06 without spin–orbit coupling missed the measured gap by 0.5 eV on average, and was usually too wide."}, "notes": ["The change that spin–orbit coupling makes to the gap is from HSE06 made self-consistent with it.", "In our tests on 16 gaps under 4 eV, HSE06 with the coupling was 0.2 eV narrower than measured on average, and it can be 1 eV narrower in an ionic crystal.", "Coordinates of k are in the reciprocal axes of the conventional cell.", "The remaining notes are on the crystal's structure and ground state.", "r²SCAN binds monovalent Cu in oxides too weakly against divalent Cu and the metal, by about 0.1 eV for each Cu atom in our test against measurement. So it makes Cu₂O unstable against CuO and Cu, though the real one is stable."], "caution": "The crystal's structure or ground state is in some doubt; see the notes after the results.", "values": {"band_gap_eV": 2.06, "gap_type": "indirect", "valence_top_at": "zone-boundary point k = (0.5, 0.5, −0.5)", "conduction_bottom_at": "Γ", "least_direct_gap_eV": 2.58, "least_direct_gap_at": "Γ", "band_gap_with_spin_orbit_eV": 1.87, "least_direct_gap_with_spin_orbit_eV": 2.39}, "structure": {"cell": {"a": 11.408, "b": 3.594, "c": 6.799, "beta": 99.35}, "sites": [["Bi", "4i", 0.2442, 0, 0.7363], ["Cu", "2a", 0, 0, 0], ["Cu", "2d", 0, 0.5, 0.5], ["O", "4i", 0.1515, 0, 0.1294], ["O", "4i", 0.3415, 0, 0.4897]], "relaxed_in": "r²SCAN", "starting_structure": "a calculated one from the Alexandria database"}, "ground_state": {"method": "r²SCAN", "program": "dft", "energy_above_hull_meV_per_atom": 100, "band_gap_eV": 1.16, "band_gap_with_spin_orbit_eV": 0.97, "magnetic_order": "none"}, "notes_on_the_results": {"notes": ["The remaining notes are on the crystal's structure and ground state.", "Another structure of this formula, one from the Materials Project in space group P2_1/m, lies 51 meV per atom below the crystal."]}, "run_times": {"this_property": ["HSE06 single point with band energies, 2 runs (8 atoms, bands at 2 k-points): 7 s (30 k-points) and 20 s (128 k-points) on 16 vCPUs (AMD EPYC).", "HSE06+SOC single point with band energies (8 atoms, 30 k-points, bands at 2 k-points): 53 s on 16 vCPUs (AMD EPYC).", "Together these used 21 vCPU-minutes."]}}